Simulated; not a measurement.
{"formula": "C19H15N3O2", "space_group": "P-1", "property": "band gap", "method": {"name": "HSE06, without phonons or spin–orbit coupling, but for the values that name the coupling", "program": "dft", "known_error": ""}, "notes": ["Coordinates of k are in the reciprocal axes of the conventional cell."], "values": {"band_gap_eV": 2.63, "gap_type": "indirect", "valence_top_at": "zone-boundary point k = (0.5, 0.5, 0.5)", "conduction_bottom_at": "zone-boundary point k = (0, 0.5, 0.5)", "least_direct_gap_eV": 2.69, "least_direct_gap_at": "zone-boundary point k = (0, 0.5, 0.5)", "band_gap_with_spin_orbit_eV": 2.63}, "structure": {"cell": {"a": 8.166, "b": 9.452, "c": 11.195, "alpha": 65.54, "beta": 70.61, "gamma": 88.51}, "sites": [["C", "2i", 0.0313, 0.2239, 0.0139], ["C", "2i", 0.1218, 0.4039, 0.2285], ["C", "2i", 0.1794, 0.8713, 0.369], ["C", "2i", 0.1847, 0.74, 0.3459], ["C", "2i", 0.2258, 1.0088, 0.5013], ["C", "2i", 0.2302, 0.875, 0.4777], ["C", "2i", 0.2439, 0.6058, 0.4299], ["C", "2i", 0.2711, 0.1509, 0.6302], ["C", "2i", 0.278, 0.0144, 0.6059], ["C", "2i", 0.2884, 0.7381, 0.5642], ["C", "2i", 0.2949, 0.6049, 0.5349], ["C", "2i", 0.3224, 0.1553, 0.7331], ["C", "2i", 0.3185, 0.3524, 0.9318], ["C", "2i", 0.3398, 0.8798, 0.6918], ["C", "2i", 0.3409, 0.7431, 0.6702], ["C", "2i", 0.3824, 0.023, 0.8182], ["C", "2i", 0.3906, 0.8892, 0.7984], ["C", "2i", 0.3919, 0.6004, 0.7647], ["C", "2i", 0.4117, 0.5283, 0.1453], ["H", "2i", 0.0335, 0.6882, 0.9548], ["H", "2i", 0.0084, 0.4357, 0.1974], ["H", "2i", 0.0345, 0.8931, 0.911], ["H", "2i", 0.0332, 0.2476, 0.9095], ["H", "2i", 0.0902, 0.3839, 0.3374], ["H", "2i", 0.1382, 0.9763, 0.3037], ["H", "2i", 0.1668, 0.2996, 0.216], ["H", "2i", 0.1471, 0.7385, 0.2621], ["H", "2i", 0.1831, 0.1122, 0.4355], ["H", "2i", 0.2247, 0.2514, 0.5643], ["H", "2i", 0.2511, 0.5027, 0.4098], ["H", "2i", 0.3184, 0.261, 0.7489], ["H", "2i", 0.3427, 0.5018, 0.5956], ["H", "2i", 0.4224, 0.0279, 0.8998], ["H", "2i", 0.4369, 0.7904, 0.8654], ["O", "2i", 0.2064, 0.223, 0.0165], ["O", "2i", 0.2537, 0.5377, 0.1362], ["N", "2i", 0.267, 0.4772, 0.8468], ["N", "2i", 0.4441, 0.396, 0.2368], ["N", "2i", 0.4764, 0.3421, 0.9415]], "relaxed_in": "r²SCAN+rVV10", "starting_structure": "a measured one from the Crystallography Open Database"}, "ground_state": {"method": "r²SCAN+rVV10", "program": "dft", "energy_above_hull_meV_per_atom": 212, "band_gap_eV": 2.06, "magnetic_order": "none"}, "notes_on_the_results": {"notes": ["Spin–orbit coupling doesn't change the gap in r²SCAN on this structure, and so is taken not to change HSE06's.", "The remaining notes are on the crystal's structure and ground state.", "Its volume ends 7% smaller than in the measured structure from which it began. The calculation leaves out thermal and zero-point expansion."]}, "run_times": {"this_property": ["HSE06 single point with band energies (78 atoms, 12 k-points, bands at 4 k-points): 57 s on 32 vCPUs (Intel Xeon).", "r²SCAN single point, 2 runs (78 atoms): 19 s (18 k-points) and 44 s (64 k-points) on 16 vCPUs (Intel Xeon).", "r²SCAN single point with band energies, 2 runs (78 atoms, 18 k-points): 46 s (bands at 29 k-points) and 48 s (bands at 76 k-points) on 16 vCPUs (Intel Xeon).", "r²SCAN+SOC single point with band energies (78 atoms, 18 k-points, with a search for the band edges over many further k-points): 65 s on 16 vCPUs (Intel Xeon).", "Together these used 90 vCPU-minutes.", "Of these, the runs added for a study of the band edges with spin–orbit coupling (methods run: r²SCAN, r²SCAN+SOC) used 59 vCPU-minutes.", "A calculation may also rest on runs that weren't added for it."]}}